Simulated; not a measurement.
{"formula": "TiFe6Ge6", "space_group": "P6/mmm", "property": "surface energy and work function", "of": {"face": "(0 0 0 1)", "termination": "half a plane of Ge, with Ge at 1.37 Å beneath it as cut"}, "method": {"name": "r²SCAN on a slab", "program": "dft", "known_error": "In our r²SCAN tests on four faces of Fe and Ni, work functions were 0.25 to 1.0 eV too low, and Fe's mean surface energy matched measurement; other magnets' are untested."}, "notes": ["The slab was started in the crystal's magnetic order, and no other was tried at the face.", "The surface stress is rough: in our test on one face of a metal, it went from 0.8 to 1.9 N/m with the mesh and the thickness.", "The moments are sizes, for each element's outermost atoms, however deep those lie. Each is within a sphere whose radius is about 0.4 of its atom's shortest bond, so a change in that bond at the face changes the value by that alone.", "The cut leaves half of one plane on each side, and a face that ends in a whole plane can have very different values.", "The cut breaks 27.4 Fe–Ge (2.49 Å) and 4.6 Ge–Ge (2.73 Å) bonds per nm², for the two new faces together.", "The slab is bare and stoichiometric. A learned potential (PET-OMat) chose its cut and starting positions, from which r²SCAN relaxed it. A reconstruction may have been missed, and no other thickness was tried.", "The remaining notes are on the crystal's structure and ground state.", "r²SCAN puts the magnetic metals Cr, Fe and Co too low in energy beside many of their compounds, so one that has been made can seem unstable, most of all where that element is among its competing phases.", "r²SCAN can give a metal moments that are too large, or that the real one lacks, and can choose the wrong order."], "structure": {"cell": {"a": 5.024, "c": 8.077}, "sites": [["Ti", "1a", 0, 0, 0], ["Fe", "6i", 0.5, 0, 0.2494], ["Ge", "2c", "1/3", "2/3", 0], ["Ge", "2d", "1/3", "2/3", 0.5], ["Ge", "2e", 0, 0, 0.3308]], "relaxed_in": "r²SCAN", "starting_structure": "a calculated one from the Materials Project", "slab": {"atoms": 52, "thickness_A": 16.2, "surface_cell": {"a": 5.02, "b": 8.7, "gamma": 90.0}}}, "values": {"surface_energy_J_per_m2": 1.36, "work_function_eV": 5.09, "tensile_surface_stress_averaged_over_directions_N_per_m": 2.5, "outer_atoms_move_out_from_slab_middle_A": {"Ge": 0.1}, "moment_within_spheres_of_topmost_atoms_μB": {"Fe": 2.68}, "their_moment_within_spheres_in_the_crystal_μB": {"Fe": 2.51}}, "ground_state": {"method": "r²SCAN", "program": "dft", "energy_above_hull_meV_per_atom": 7, "magnetic_order": "antiferromagnetic"}, "notes_on_the_results": {"notes": ["Another cut of this face gives 1.28 J/m², as the mean of its two sides."]}, "run_times": {"this_property": ["The learned potential PET-OMat, first guess at the structure, which DFT may not use (13 atoms): 7 s on 4 vCPUs (Intel Xeon).", "The learned potential PET-OMat, screening and relaxations of candidate slabs, 3 runs (at most 96 atoms): from 62 s (1 face) to 3.2 min (12 faces) on 16 vCPUs (AMD EPYC), summing to 5.6 min.", "r²SCAN relaxation in a fixed cell, 4 runs (spin-polarised, cell with vacuum): from 37 s (26 atoms, 64 k-points, 4 steps) to 3.9 min (39 atoms, 40 k-points, 6 steps) on 16 vCPUs (AMD EPYC), summing to 11 min.", "r²SCAN single point, 8 runs (spin-polarised): from 22 s (13 atoms, 1,089 k-points) to 3.7 min (39 atoms, 66 k-points, cell with vacuum) on 16 vCPUs (AMD EPYC), summing to 16 min.", "Together these used 8.8 vCPU-hours.", "These runs were for 4 cuts of its faces together."]}}